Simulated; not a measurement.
{"formula": "Ca2Pd3CuSn4", "space_group": "P-4m2", "property": "orbital make-up of the electronic states", "method": {"name": "r²SCAN, with Löwdin's projections of the states", "program": "our DFT code", "known_error": "In our tests on 61 crystals, our DFT code and VASP agreed within 0.05 eV on a centre and 1 point on a share nine times in ten, but another choice of orbitals often changes a share by 10 to 60% of itself, and typically moves a centre by 0.1 eV, or by 0.3 for an early metal's d and 0.7 for a metal's p."}, "notes": ["Our DFT code projects the states on free atoms' orbitals, made orthogonal by Löwdin's method, and our own script averages over energy, so counts and shares are approximate.", "A shell's centre is the mean energy of the middle 80% of its filled states, over all its element's atoms, and its marks are the means around their 10% and 90% points. Its count includes its share of the bonds, so a formally empty shell has one too.", "Energies are from the Fermi level, and states are counted down to −12 eV, or −17 for Sn 5s and Sn 5p. A shell may have gaps between its marks, so its centre is a mean and needn't be a level. Weight in a distant band can pull a mark far out, and the centre too.", "Densities of states are of both spins, and are converged to about 5%, except beside narrow peaks and in dips. Those at the Fermi level are averaged over about 0.1 eV, so beside a steep edge they take in its tail.", "The rest of the states lies in shells that aren't named, such as most elements' outer s, or in no orbital, as between the atoms. Most metals' empty p shells aren't projected on, so their neighbours' counts and shares take in part of that weight.", "The empty d shell of Ca is projected on for the shares, and not for the counts.", "The d shell of Ca is wide enough to take in part of the neighbours' states, so its weight at the Fermi level can be too high.", "These states are calculated without spin–orbit coupling, which would split Sn 5p."], "structure": {"cell": {"a": 4.506, "c": 10.859}, "sites": [["Ca", "2g", 0, 0.5, 0.2403], ["Pd", "1a", 0, 0, 0], ["Pd", "2g", 0, 0.5, 0.6354], ["Cu", "1b", 0.5, 0.5, 0], ["Sn", "1c", 0.5, 0.5, 0.5], ["Sn", "1d", 0, 0, 0.5], ["Sn", "2g", 0, 0.5, 0.8763]], "relaxed_in": "r²SCAN", "starting_structure": "a calculated one from the Alexandria database"}, "values": {"filled_shells": {"Pd 4d": {"electrons_per_atom": 9.4, "centre_eV": -3.45, "lower_mark_eV": -4.7, "upper_mark_eV": -2.0}, "Cu 3d": {"electrons_per_atom": 9.8, "centre_eV": -3.14, "lower_mark_eV": -3.9, "upper_mark_eV": -2.5}, "Sn 5s": {"electrons_per_atom": 1.5, "centre_eV": -7.61, "lower_mark_eV": -9.6, "upper_mark_eV": -2.1}, "Sn 5p": {"electrons_per_atom": 3.1, "centre_eV": -2.89, "lower_mark_eV": -5.7, "upper_mark_eV": -0.5}}, "states_at_the_fermi_level_per_eV_per_atom": 0.41, "mean_states_per_eV_per_atom_in_ranges_from_the_fermi_level": {"−1.5 to 0 eV": 0.49, "−0.3 to 0 eV": 0.45, "0 to 0.3 eV": 0.43, "0 to 1.5 eV": 0.37}, "shares_at_the_fermi_level_percent": {"Sn 5p": 49, "Ca 3d": 18, "Pd 4d": 16, "Sn 5s": 5, "Cu 3d": 3, "the rest": 9}, "states_at_the_fermi_level_per_eV_per_atom_of_its_element": {"Ca 3d": 0.36, "Pd 4d": 0.22, "Cu 3d": 0.12, "Sn 5s": 0.054, "Sn 5p": 0.5}}, "ground_state": {"method": "r²SCAN", "program": "our DFT code", "energy_above_hull_meV_per_atom": 40, "magnetic_order": "none"}, "notes_on_the_results": {"notes": ["Within 1.5 eV of the Fermi level the density of states, per eV and atom and averaged over about 0.1 eV, is highest (0.55) at −1.35 eV. Within 1.5 eV of the Fermi level it is lowest (0.31) at +1.40 eV."]}, "run_times": {"this_property": ["Our DFT code, r²SCAN single point with density of states, 2 runs (10 atoms, 256 k-points, 1,350-point k-mesh for the density of states): 33 to 48 s each on 16 vCPUs (AMD EPYC).", "Of these, the runs added for the analysis of the shells (methods run: r²SCAN) used 8.8 vCPU-minutes.", "Of these, the runs added for the analysis of the Fermi level (methods run: r²SCAN) used 13 vCPU-minutes.", "A calculation may also rest on runs that weren't added for it."]}}